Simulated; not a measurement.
{"formula": "Mg2FeF6", "space_group": "P4_2/mnm", "property": "effective masses", "method": {"name": "r²SCAN+U without spin–orbit coupling or phonons, as the bare bands' conductivity masses, averaged over each edge's carriers at 300 K", "program": "The DFT code and BoltzTraP2 26.3.1"}, "notes": ["A carrier's mass is the harmonic mean over directions.", "The distance to the next band is the least at one k-point, among the states within 0.1 eV of the edge.", "A density-of-states mass is that of one band with both spins which would hold as many carriers.", "The moments are held in their order, which a real crystal may have lost at 300 K. Another order, even of nearly the same energy, can halve or double a heavy mass.", "Values are capped at 50 mₑ. A heavier mass is only rough, and the interpolation's noise can make it far too light.", "These masses can depend strongly on the U, and with the same U two codes differed by a quarter in one of our tests. Real carriers in such a crystal may hop as small polarons, which are left out.", "Coordinates of k are in the reciprocal axes of the conventional cell.", "The remaining notes are on the crystal's structure and ground state.", "In our tests on five chlorides and bromides, the gap in r²SCAN with a U was up to 1.5 eV too narrow. We have tested no fluoride, whose gap may be several eV too narrow.", "r²SCAN+U can choose the wrong magnetic order, or give one to a crystal that really has none."], "caution": "Some of these results are doubtful; see the notes after them.", "values": {"electron_mass_mₑ": "over 50", "electron_masses_by_direction_mₑ": {"in the ab plane": "over 50", "along c": "over 50"}, "electron_density_of_states_mass_mₑ": 42, "effective_density_of_conduction_states_at_300_K_per_cm3": 6.7e+21, "conduction_bottom_at": "near k = (0.3, 0.3, 0.48)", "distance_to_the_next_conduction_band_of_its_spin_eV": 0.0, "distance_to_the_conduction_bottom_of_the_other_spin_eV": 0.07, "hole_mass_mₑ": "over 50", "hole_masses_by_direction_mₑ": {"in the ab plane": "over 50", "along c": "over 50"}, "hole_density_of_states_mass_mₑ": 33, "effective_density_of_valence_states_at_300_K_per_cm3": 4.8e+21, "valence_top_at": "Γ", "distance_to_the_next_valence_band_of_its_spin_eV": 0.0, "distance_to_the_valence_top_of_the_other_spin_eV": 1.84}, "structure": {"cell": {"a": 4.662, "c": 9.37}, "sites": [["Mg", "4e", 0, 0, 0.3323], ["Fe", "2a", 0, 0, 0], ["F", "4f", 0.3075, 0.3075, 0], ["F", "8j", 0.2988, 0.2988, 0.326]], "relaxed_in": "r²SCAN+U (U = 2.5 eV on Fe)", "starting_structure": "a calculated one from the Alexandria database"}, "ground_state": {"method": "r²SCAN+U", "program": "dft", "energy_above_hull_meV_per_atom": 6, "magnetic_order": "ferromagnetic", "kind_of_order_is_decided_in_this_method": false}, "notes_on_the_results": {"notes": ["The conduction band comes within 0.02 eV of its bottom at a point near k = (0.26, 0.26, 0) too.", "Electrons, whose edge lies at a point near k = (0.3, 0.3, 0.48): 230 mₑ in the ab plane and over 6400 along c, with a harmonic mean of 340. Their band comes within 0.02 eV of that edge at a point near k = (0.26, 0.26, 0), where the gap counts as direct. Their density-of-states mass, that of one band with both spins which would hold as many carriers as all their valleys do, is 41.6 mₑ. At the edge's own wavevector, the next band of its spin lies 0.02 eV higher. Among the states within 0.1 eV of the edge, that vertical distance falls to zero. The other spin's edge lies about 0.07 eV higher.", "The valence band comes within 0.02 eV of its top at a point near k = (0.26, 0.26, 0) too.", "Holes, whose edge lies at Γ: 150 mₑ in the ab plane and 69 along c, with a harmonic mean of 110. Their band comes within 0.02 eV of that edge at a point near k = (0.26, 0.26, 0), where the gap counts as direct. Their density-of-states mass, that of one band with both spins which would hold as many carriers as all their valleys do, is 33.4 mₑ. At the edge's own wavevector, the next band of its spin lies 0.09 eV lower. Among the states within 0.1 eV of the edge, that vertical distance falls to zero. The other spin's edge lies about 1.84 eV lower.", "HSE06 puts the conduction bottom at Γ, so the electrons' masses may differ from these.", "HSE06 puts the valence top near k = (0.17, 0.17, 0), so the holes' masses may differ from these.", "The remaining notes are on the crystal's structure and ground state.", "The magnetic order is undecided, since the lowest states are too close to rank with confidence."], "on_the_method": {"known_error": "We have no test on magnets or on bands as narrow as its electrons' and holes', whose masses depend strongly on the functional and the U, and whose real carriers often hop as small polarons."}}, "run_times": {"this_property": ["r²SCAN+U single point with band energies, 5 runs (18 atoms, 192 k-points, spin-polarised): from 11 s (bands at 40 k-points) to 39 s (bands at 320 k-points) on 16 vCPUs (AMD EPYC), summing to 1.9 min.", "r²SCAN+U single point with band energies (18 atoms, 192 k-points, bands at 2 k-points, spin-polarised): 23 s on 4 vCPUs (AMD EPYC).", "BoltzTraP2, band interpolation and Boltzmann transport (18 atoms, 8 bands, 115 irreducible k-points): 5 s on 4 vCPUs (AMD EPYC).", "Together these used 31 vCPU-minutes."]}}